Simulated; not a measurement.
{"formula": "AcCrOsO6", "space_group": "P312", "property": "relaxed structure and formation energy", "method": {"name": "r²SCAN+U (U = 1 eV on Cr)", "program": "dft", "known_error": "On oxides and halides with a U in our tests, it missed measured formation enthalpies by 0.03 eV per atom and volumes by 1% on average."}, "notes": ["A learned potential took the relaxation's first steps, and DFT finished it. No distortion of lower symmetry was looked for, except any that an order of spins or orbitals brings, so the crystal may be unstable against one.", "The values with spin–orbit coupling rest on a further run, with no atom moved and the spins started along c. All the others leave it out.", "The hull is built from a list of measured and predicted phases of these elements, in the same method. Most of those were relaxed by a learned potential and then loosely by DFT, which in a few left the potential's cell as it was.", "The energies of the metals with a U, and of O₂, F₂ and Cl₂, each have a shift that is fitted to measured formation enthalpies.", "Our list of phases has no other structure of this formula, so none was compared.", "Actinium has no stable isotope, so this crystal is radioactive.", "The magnetic orders were compared without spin–orbit coupling, which is strong on Os, and can change which is lowest.", "r²SCAN+U can choose the wrong magnetic order, or give one to a crystal that really has none."], "caution": "Some of these results are doubtful; see the notes after them.", "values": {"formation_energy_eV_per_atom": -2.318, "energy_above_hull_meV_per_atom": 19, "band_gap_eV": 0.0, "states_at_fermi_level_per_eV_per_atom": 0.08, "unenhanced_sommerfeld_coefficient_mJ_per_K2_per_mol_of_atoms": 0.19, "density_g_per_cm3": 7.58, "volume_Å3_per_atom": 13.75, "magnetic_order": "antiferromagnetic", "kind_of_order_is_decided_in_this_method": true, "net_moment_μB_per_formula_unit": 0.0, "formation_energy_with_spin_orbit_eV_per_atom": -2.322, "band_gap_with_spin_orbit_eV": 0.0, "states_at_fermi_level_with_spin_orbit_per_eV_per_atom": 0.07, "dimensions_of_bonding": 3, "is_polar": false, "nearest_neighbours_Å": {"Os–O": 1.92, "Cr–O": 1.97, "Ac–O": 2.53}, "neighbours": {"Cr": "6 O at 1.97 Å [CrO₆ octahedron, angles 78 to 97°]", "Ac": "6 O at 2.53 Å [AcO₆ octahedron, angles 85 to 96°]", "Os": "6 O at 1.92 Å [OsO₆ octahedron, angles 80 to 97°]", "O": "1 Os at 1.92 Å, 1 Cr at 1.97 Å (Os–O–Cr 101°) and 1 Ac at 2.53 Å"}, "shortest_distances_of_other_pairs_Å": {"Cr–Os": 2.99}, "lowest_mixture_of_other_formulas": [{"formula": "Ac3Os2O10", "space_group": "C2/m", "share_of_atoms": 0.476, "formation_energy_eV_per_atom": -2.651, "structure_is_by_analogy": true}, {"formula": "Cr2OsO6", "space_group": "P4_2/mnm", "share_of_atoms": 0.429, "formation_energy_eV_per_atom": -1.879, "structure_is_from": "our own calculations"}, {"formula": "AcCrO4", "space_group": "P2_1/c", "share_of_atoms": 0.095, "formation_energy_eV_per_atom": -2.825, "structure_is_by_analogy": true}], "energy_above_that_mixture_meV_per_atom": 19}, "structure": {"cell": {"a": 5.184, "c": 5.317}, "sites": [["Cr", "1a", 0, 0, 0], ["Ac", "1d", "1/3", "2/3", 0.5], ["Os", "1e", "2/3", "1/3", 0], ["O", "6l", 0.3394, 0.0497, 0.7977]], "relaxed_in": "r²SCAN+U (U = 1 eV on Cr)", "before_relaxation": {"source": "a calculated one from the Alexandria database", "space_group": "P312", "cell": {"a": 5.248, "c": 5.347}, "sites": [["Cr", "1a", 0, 0, 0], ["Ac", "1d", "1/3", "2/3", 0.5], ["Os", "1e", "2/3", "1/3", 0], ["O", "6l", 0.3428, 0.0472, 0.7953]]}}, "notes_on_the_results": {"notes": ["The states at the Fermi level are averaged over about 0.1 eV. Its bands overlap so little that this average may be what gives it most of them, so they and the Sommerfeld coefficient are only rough.", "Through its 6 O, Cr shares edges with 3 Os, and corners with 6 Ac. Through its 6 O, Ac shares corners with 6 Cr and 6 Os. Through its 6 O, Os shares edges with 3 Cr, and corners with 6 Ac.", "The formation energy is relative to Cr's fitted energy, fcc Ac, hcp Os and O₂'s fitted energy.", "In its magnetic order, a distortion strains the crystal by up to 1.8% and shifts atoms by up to 0.04 Å, which is averaged out in the structure that is given. Before that averaging, Os has 6 O (2 at 1.90, 2 at 1.92 and 2 at 1.96 Å).", "Occupations of the d shells' natural orbitals, out of 1 for each spin, with U = 1 eV on Cr: Cr, majority 0.97, 0.96, 0.92, 0.33, 0.30 and minority 0.25 × 2, 0.11, 0.10, 0.09.", "The electrons with a U may settle in several states, and this is the lowest that a search found in this cell.", "Any gap is under 0.05 eV, as the valence and conduction bands touch or nearly do.", "With spin–orbit coupling any gap is at most 0.05 eV.", "The crystal comes out as a metal with its U, which suits insulators: a U favours moments, and an order of charges or orbitals that would open a gap can be missed."]}, "run_times": {"relaxation_and_ground_state": ["The learned potential PET-OMat, first guess at the structure, which DFT may not use (9 atoms): 8 s on 4 vCPUs (Intel Xeon).", "r²SCAN+U single point, 13 runs: from 29 s (18 atoms, 24 k-points, spin-polarised, light settings) to 2.0 min (9 atoms, 384 k-points, spin-polarised, light settings) on 4 vCPUs (Intel Xeon), summing to 14 min.", "r²SCAN+U single point, 10 runs (spin-polarised): from 17 s (18 atoms, 196 k-points, light settings) to 3.0 min (36 atoms, 96 k-points, light settings) on 16 vCPUs (Intel Xeon), summing to 11 min.", "r²SCAN+U search for the lowest filling of the orbitals, 3 runs (spin-polarised, light settings): from 24 s to 34 s (both of those: 9 atoms, 3×3×3 k-mesh) on 4 vCPUs (Intel Xeon), summing to 83 s.", "r²SCAN+U relaxation, 3 runs (spin-polarised): from 63 s (9 atoms, 7×7×7 k-mesh, 6 steps) to 11 min (18 atoms, 175 k-points, 8 steps) on 16 vCPUs (Intel Xeon), summing to 21 min.", "r²SCAN+U single point with band energies, 3 runs (18 atoms, 360 k-points, spin-polarised): from 3.1 min (bands at 17 k-points) to 6.0 min (bands at 30 k-points) on 16 vCPUs (Intel Xeon), summing to 15 min.", "r²SCAN+U single point with density of states (18 atoms, 90 k-points, 720-point k-mesh for the density of states, spin-polarised): 3.9 min on 16 vCPUs (Intel Xeon).", "r²SCAN+U+SOC single point with density of states (18 atoms, 90 k-points, 720-point k-mesh for the density of states): 12 min on 16 vCPUs (Intel Xeon).", "r²SCAN+U+SOC single point with band energies, 2 runs (18 atoms, 90 k-points): 5.3 min (bands at 12 k-points) and 13 min (with a search for the band edges over many further k-points) on 16 vCPUs (Intel Xeon).", "Together these used 22 vCPU-hours."]}}